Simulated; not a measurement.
{"formula": "DyMg3", "space_group": "Fm-3m", "property": "plasma frequency and Fermi velocity", "method": {"name": "r²SCAN", "program": "Our DFT code and BoltzTraP2 26.3.1", "known_error": "In our tests on 28 metals, its plasma frequencies missed the measured ones by 13% in the median and were mostly too high, most of all in the magnets Fe and FeSn, at 1.7 and 2.6 times the measured."}, "notes": ["BoltzTraP2 interpolated the bands from 195 irreducible k-points. The sums over the Fermi surface are at 300 K, without spin–orbit coupling. The plasma frequency is Drude's, unscreened. All electrons are taken to have one mean free path λ, which isn't calculated. Correlations that make electrons heavier are left out.", "The remaining notes are on the crystal's structure and ground state.", "Dy is calculated as trivalent, with its 4f electrons held in the core, so their moment and levels are left out. Its PAW file is pslibrary's, regenerated with an added f projector that was set by agreement with VASP."], "caution": "The crystal's structure or ground state is in some doubt; see the notes after the results.", "values": {"plasma_frequency_eV": 4.74, "rms_fermi_velocity_1e5_m_per_s": 6.77, "resistivity_times_mean_free_path_1e-16_ohm_m2": 14.9}, "structure": {"cell": {"a": 7.29}, "sites": [["Dy", "4a", 0, 0, 0], ["Mg", "4b", 0.5, 0.5, 0.5], ["Mg", "8c", 0.25, 0.25, 0.25]], "relaxed_in": "r²SCAN", "starting_structure": "a measured one from the Crystallography Open Database"}, "ground_state": {"method": "r²SCAN", "program": "our DFT code", "energy_above_hull_meV_per_atom": 0, "magnetic_order_without_4f_moments": "none"}, "notes_on_the_results": {"notes": ["The remaining notes are on the crystal's structure and ground state.", "Learned potentials relaxed some other structures of this formula and put them higher, and DFT didn't calculate them, so one may still be lower."]}, "run_times": {"this_property": ["Our DFT code, r²SCAN single point with band energies, 5 runs (4 atoms, 8×8×8 k-mesh): from 6 s (bands at 35 k-points) to 13 s (bands at 320 k-points) on 4 vCPUs (AMD EPYC), summing to 46 s.", "BoltzTraP2, band interpolation and Boltzmann transport, 3 runs (4 atoms, 3 bands): from 8 s (35 irreducible k-points) to 9 s (195 irreducible k-points) on 4 vCPUs (Intel Xeon), summing to 26 s.", "Together these used 4.8 vCPU-minutes."]}}